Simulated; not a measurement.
{"formula": "NbVRhPt", "space_group": "Pmmm", "property": "relaxed structure and formation energy", "method": {"name": "r²SCAN", "program": "dft", "known_error": "On magnetic metals in our tests, it missed measured formation enthalpies by 0.08 eV per atom and volumes by 2% on average. Its competing phases and elements may have used any of our builds. Put on one zero, their energies agreed within 0.13 meV per atom in nine of ten, but about one magnetic run in fifty ended in another state."}, "notes": ["A learned potential took the relaxation's first steps, and DFT finished it. No distortion of lower symmetry was looked for, except any that an order of spins or orbitals brings, so the crystal may be unstable against one.", "The values with spin–orbit coupling rest on a further run, with no atom moved and the spins started along c. All the others leave it out.", "The hull is built from a list of measured and predicted phases of these elements, in the same method. Most of those were relaxed by a learned potential and then loosely by DFT, which in a few left the potential's cell as it was.", "In our tests the cohesive energies of 22 transition metals missed by 0.4 eV per atom on average, and a compound carries its elements' errors in proportion.", "The states at the Fermi level are averaged over about 0.1 eV.", "The formation energy is relative to bcc Nb, bcc V, fcc Rh and fcc Pt.", "Our list of phases has no other structure of this formula, so none was compared.", "r²SCAN can give a metal moments that are too large, or that the real one lacks, and can choose the wrong order."], "structure": {"cell": {"a": 3.875, "b": 3.893, "c": 3.962}, "sites": [["Nb", "1a", 0, 0, 0], ["V", "1d", 0.5, 0, 0.5], ["Rh", "1f", 0.5, 0.5, 0], ["Pt", "1g", 0, 0.5, 0.5]], "relaxed_in": "r²SCAN", "before_relaxation": {"source": "a calculated one from the Alexandria database", "space_group": "Pmmm", "cell": {"a": 3.876, "b": 3.946, "c": 3.964}, "sites": [["Nb", "1a", 0, 0, 0], ["V", "1d", 0.5, 0, 0.5], ["Rh", "1f", 0.5, 0.5, 0], ["Pt", "1g", 0, 0.5, 0.5]]}}, "values": {"formation_energy_eV_per_atom": -0.575, "energy_above_hull_meV_per_atom": 21, "cohesive_energy_eV_per_atom": 6.13, "band_gap_eV": 0.0, "states_at_fermi_level_per_eV_per_atom": 0.64, "unenhanced_sommerfeld_coefficient_mJ_per_K2_per_mol_of_atoms": 1.5, "density_g_per_cm3": 12.27, "volume_Å3_per_atom": 14.94, "magnetic_order": "antiferromagnetic", "kind_of_order_is_decided_in_this_method": true, "net_moment_μB_per_formula_unit": 0.0, "formation_energy_with_spin_orbit_eV_per_atom": -0.576, "band_gap_with_spin_orbit_eV": 0.0, "states_at_fermi_level_with_spin_orbit_per_eV_per_atom": 0.63, "dimensions_of_bonding": 3, "is_polar": false, "nearest_neighbours_Å": {"Nb–Rh": 2.75, "V–Pt": 2.75}, "neighbours": {"Nb": "4 Rh at 2.75 Å, 4 V at 2.77 Å and 4 Pt at 2.78 Å [cuboctahedron]", "V": "4 Pt at 2.75 Å, 4 Nb at 2.77 Å and 4 Rh at 2.78 Å [cuboctahedron]", "Rh": "4 Nb at 2.75 Å, 4 Pt at 2.77 Å and 4 V at 2.78 Å [cuboctahedron]", "Pt": "4 V at 2.75 Å, 4 Rh at 2.77 Å and 4 Nb at 2.78 Å [cuboctahedron]"}, "shortest_distances_of_other_pairs_Å": {"Nb–Nb": 3.88, "V–V": 3.88, "Rh–Rh": 3.88, "Pt–Pt": 3.88}, "lowest_mixture_of_other_formulas": [{"formula": "Nb4RhPt3", "space_group": "C2/m", "share_of_atoms": 0.364, "formation_energy_eV_per_atom": -0.665, "structure_is_from": "OQMD"}, {"formula": "NbRh3", "space_group": "P6_3/mmc", "share_of_atoms": 0.273, "formation_energy_eV_per_atom": -0.582, "structure_is_from": "the Materials Project"}, {"formula": "V3Pt", "space_group": "Pm-3n", "share_of_atoms": 0.273, "formation_energy_eV_per_atom": -0.492, "structure_is_from": "the Materials Project"}, {"formula": "VPt", "space_group": "Pmma", "share_of_atoms": 0.091, "formation_energy_eV_per_atom": -0.678, "structure_is_from": "the Materials Project"}], "energy_above_that_mixture_meV_per_atom": 21}, "run_times": {"relaxation_and_ground_state": ["The learned potential PET-OMat, first guess at the structure, which DFT may not use (4 atoms): 11 s on 4 vCPUs (AMD EPYC).", "r²SCAN single point, 18 runs: from 8 s (4 atoms, 150 k-points, spin-polarised) to 26 s (8 atoms, 350 k-points, spin-polarised, light settings) on 4 vCPUs (AMD EPYC), summing to 4.8 min.", "r²SCAN single point, 3 runs (spin-polarised): from 14 s (16 atoms, 180 k-points, light settings) to 66 s (16 atoms, 864 k-points) on 16 vCPUs (AMD EPYC), summing to 1.9 min.", "r²SCAN relaxation, 8 runs (spin-polarised): from 10 s (4 atoms, 640 k-points, 5 steps) to 44 s (8 atoms, 1,728 k-points, 5 steps) on 16 vCPUs (AMD EPYC), summing to 2.9 min.", "r²SCAN single point with band energies (16 atoms, 864 k-points, bands at 164 k-points, spin-polarised): 66 s on 16 vCPUs (AMD EPYC).", "r²SCAN single point with density of states (16 atoms, 80 k-points, 640-point k-mesh for the density of states, spin-polarised): 28 s on 16 vCPUs (AMD EPYC).", "r²SCAN+SOC single point with density of states (16 atoms, 80 k-points, 640-point k-mesh for the density of states): 99 s on 16 vCPUs (AMD EPYC).", "Together these used 2.5 vCPU-hours."]}}